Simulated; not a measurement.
{"formula": "Hf2Fe2Zn", "space_group": "Immm", "property": "magnetic ground state among collinear orders", "method": {"name": "r²SCAN", "program": "dft", "known_error": "On metals of V to Ni other than oxides and halides in our tests, it told rightly whether a magnet has a net moment or is an antiferromagnet in 82 of 96, made strong magnets' net moments 14% too large on average, and gave moments to 13 of 22 that have no magnetic order. Its competing phases and elements may have used any of our builds. Put on one zero, their energies agreed within 0.13 meV per atom in nine of ten, but about one magnetic run in fifty ended in another state."}, "notes": ["The moments are spins alone, and a site's is that within a sphere whose radius is about 0.4 of its atom's shortest bond.", "The values with spin–orbit coupling rest on a further run, with no atom moved and the spins started along c. All the others leave it out.", "r²SCAN puts the magnetic metals Cr, Fe and Co too low in energy beside many of their compounds, so one that has been made can seem unstable, most of all where that element is among its competing phases.", "Plain r²SCAN's moments in the antiferromagnetic metals that we tested were about right where the measured ones are large, but 1 to 2 μB too high where those are about 2 μB or less. Plain r²SCAN also gives moments, small or large, to many metals that have no magnetic order."], "caution": "Some of these results are doubtful; see the notes after them.", "structure": {"cell": {"a": 3.99, "b": 5.261, "c": 7.628}, "sites": [["Hf", "4i", 0, 0, 0.2958], ["Fe", "4g", 0, 0.2884, 0], ["Zn", "2b", 0, 0.5, 0.5]], "relaxed_in": "r²SCAN", "starting_structure": "a calculated one from the Alexandria database"}, "values": {"magnetic_order": "antiferromagnetic", "kind_of_order_is_decided_in_this_method": true, "net_moment_μB_per_formula_unit": 0.0, "site_moments_μB": {"Hf": [0.05, -0.05], "Fe": [1.88, -1.88], "Zn": [0.05, -0.05]}, "with_spin_orbit": {"sizes_of_spin_moments_μB": {"Fe": 1.88}}, "without_it_on_the_same_k_points": {"sizes_of_spin_moments_μB": {"Fe": 1.88}}, "list_of_orders": [{"order": "the ground state's order (spins opposed in none of the Fe–Fe pairs at 2.21 Å, none at 3.02 Å, none at 3.99 Å and all at 4.35 Å)", "energy_meV_per_magnetic_atom": -18.7}, {"order": "spins opposed in none of the Fe–Fe pairs at 2.21 Å, none at 3.02 Å, none at 3.99 Å and half at 4.35 Å", "energy_meV_per_magnetic_atom": -2.2}, {"order": "parallel spins", "energy_meV_per_magnetic_atom": 0}, {"order": "spins opposed in none of the Fe–Fe pairs at 2.21 Å, none at 3.02 Å, all at 3.99 Å and half at 4.35 Å", "energy_meV_per_magnetic_atom": 11.0}, {"order": "spins opposed in all of the Fe–Fe pairs at 2.21 Å, all at 3.02 Å, none at 3.99 Å and all at 4.35 Å", "energy_meV_per_magnetic_atom": 125}]}, "ground_state": {"method": "r²SCAN", "program": "dft", "energy_above_hull_meV_per_atom": 184}, "notes_on_the_results": {"notes": ["By their coarse meshes of k-points, the list's energies can be several meV off.", "Spins are parallel out to 3.99 Å, and opposed in all of the Fe–Fe pairs at 4.32 Å and in none at 4.57 Å. The spins form alternating (001) layers, 3.8 Å apart.", "This is the lowest state found from 18 collinear starts. The list's distances and energies, per Fe, are from rougher runs with fewer k-points, on the structure relaxed from parallel spins. With the two compared states relaxed and with the full k-points, this state lies 19.9 meV per Fe below parallel spins. The list leaves out further states, from +11.9 up."]}}